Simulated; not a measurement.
{"formula": "Nb9O21(PO4)", "space_group": "I-4", "property": "electric field gradients and quadrupole couplings", "method": {"name": "r²SCAN", "program": "dft", "known_error": "In our tests on 74 crystals, 83 quadrupole couplings of various elements lay typically 10% from the measured ones, and within 25% four times in five, though small ones can be far off."}, "notes": ["The gradients are for atoms at rest. Vzz is the tensor's principal value of largest size. A coupling is the size of eQVzz/h, for the isotope's tabulated quadrupole moment Q (Stone, IAEA, INDC(NDS)-0833, 2021). A site's number counts its element's sites in the structure's order.", "The remaining notes are on the crystal's structure and ground state.", "The gap in r²SCAN is typically 20 to 30% too narrow, by our tests."], "caution": "Some of these results are doubtful; see the notes after them.", "values": {"sites": {"Nb1": {"Vzz_1e21_V_per_m2": -14.3, "asymmetry": 0.0, "Vzz_axis": "along c (towards a neighbouring O)", "isotope": "93Nb", "quadrupole_coupling_size_MHz": 111, "highest_NQR_line_MHz": 18.5}, "Nb2": {"Vzz_1e21_V_per_m2": -4.13, "asymmetry": 0.53, "Vzz_axis": "towards a neighbouring O", "isotope": "93Nb", "quadrupole_coupling_size_MHz": 32.0, "highest_NQR_line_MHz": 5.2}, "Nb3": {"Vzz_1e21_V_per_m2": -2.18, "asymmetry": 0.17, "Vzz_axis": "at 66° to its shortest bond (to O)", "isotope": "93Nb", "quadrupole_coupling_size_MHz": 16.9, "highest_NQR_line_MHz": 2.81}, "P": {"Vzz_1e21_V_per_m2": 1.8, "asymmetry": 0.0}, "O1": {"Vzz_1e21_V_per_m2": -1.24, "asymmetry": 0.0, "isotope": "17O", "quadrupole_coupling_size_MHz": 0.769, "highest_NQR_line_MHz": 0.231}, "O2": {"Vzz_1e21_V_per_m2": -0.95, "asymmetry": 0.28, "isotope": "17O", "quadrupole_coupling_size_MHz": 0.585, "highest_NQR_line_MHz": 0.173}, "O3": {"Vzz_1e21_V_per_m2": 9.9, "asymmetry": 0.21, "isotope": "17O", "quadrupole_coupling_size_MHz": 6.13, "highest_NQR_line_MHz": 1.82}, "O4": {"Vzz_1e21_V_per_m2": -1.58, "asymmetry": 0.64, "isotope": "17O", "quadrupole_coupling_size_MHz": 0.978, "highest_NQR_line_MHz": 0.275}, "O5": {"Vzz_1e21_V_per_m2": 3.89, "asymmetry": 0.65, "isotope": "17O", "quadrupole_coupling_size_MHz": 2.41, "highest_NQR_line_MHz": 0.675}, "O6": {"Vzz_1e21_V_per_m2": 3.24, "asymmetry": 0.58, "isotope": "17O", "quadrupole_coupling_size_MHz": 2.01, "highest_NQR_line_MHz": 0.569}, "O7": {"Vzz_1e21_V_per_m2": 1.66, "asymmetry": 0.94, "isotope": "17O", "quadrupole_coupling_size_MHz": 1.03, "highest_NQR_line_MHz": 0.275}}}, "structure": {"cell": {"a": 15.671, "c": 3.823}, "sites": [["Nb", "2a", 0, 0, 0], ["Nb", "8g", 0.1093, 0.2181, -0.0068], ["Nb", "8g", 0.1131, 0.6709, -0.0036], ["P", "2c", 0, 0.5, 0.25], ["O", "2b", 0, 0, 0.5], ["O", "8g", 0.0106, 0.7198, -0.0097], ["O", "8g", 0.0508, 0.4352, 0.469], ["O", "8g", 0.053, 0.116, -0.0023], ["O", "8g", 0.1128, 0.252, 0.4912], ["O", "8g", 0.1554, 0.3553, -0.0095], ["O", "8g", 0.1753, 0.7799, 0.0175]], "relaxed_in": "r²SCAN", "starting_structure": "a measured one from the Crystallography Open Database"}, "ground_state": {"method": "r²SCAN", "program": "dft", "energy_above_hull_meV_per_atom": 0, "magnetic_order": "none"}, "notes_on_the_results": {"notes": ["By Löwdin's projections, Nb1's d orbitals hold 2.92 electrons, and dxy + dx²−y² − (dxz + dyz)/2 − dz² is −0.11, with z along the axis of Vzz; Nb2's d orbitals hold 2.98 electrons, and dxy + dx²−y² − (dxz + dyz)/2 − dz² is −0.02, with z along the axis of Vzz; Nb3's d orbitals hold 2.98 electrons, and dxy + dx²−y² − (dxz + dyz)/2 − dz² is +0.02, with z along the axis of Vzz. These counts move charge from anions to cations, so they compare only between sites with like neighbours, and to about 0.03 electron. A positive imbalance makes Vzz more positive, but uneven p orbitals, which aren't counted, often outweigh it.", "Where the asymmetry is near 1, Vzz's sign and axis say little."]}, "run_times": {"this_property": ["r²SCAN single point with electric field gradients (35 atoms, 80 k-points): 23 s on 16 vCPUs (AMD EPYC).", "r²SCAN single point (35 atoms, 80 k-points): 27 s on 16 vCPUs (AMD EPYC).", "Together these used 13 vCPU-minutes."]}}